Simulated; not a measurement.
{"formula": "CaNiP2O7", "space_group": "P-1", "property": "electric field gradients and quadrupole couplings", "method": {"name": "r²SCAN+U (U = 2.4 eV on Ni)", "program": "our DFT code", "known_error": "In our tests on 74 crystals, none a known magnet or with a U, 83 quadrupole couplings lay typically 10% from the measured ones, but small ones can be far off, and in four salts with nearly degenerate d orbitals Fe's Mössbauer splittings were mostly 1.6 to 3 times too large."}, "notes": ["The gradients are for atoms at rest. Vzz is the tensor's principal value of largest size. A coupling is the size of eQVzz/h, for the isotope's tabulated quadrupole moment Q (Stone, IAEA, INDC(NDS)-0833, 2021). A site's number counts its element's sites in the structure's order.", "The gradient at Ni is less sure than the known error says. In our repeats of gradients over 0.3 × 10²¹ V/m² that passed our other checks, our DFT code's and VASP's sizes differed by over a quarter at 17 of 48 sites of Ni and 12 of 44 of Ir, against 4% of all others.", "The gradients are those of the magnetic state, whose order, uneven filling of the orbitals or slight distortion can give a site a gradient or an asymmetry that the structure's symmetry forbids. Where it makes a site's atoms differ, the largest is given. An NQR line leaves out the hyperfine field of that order, which would split it.", "The remaining notes are on the crystal's structure and ground state.", "In our tests on oxides of divalent Mn or Ni, the gap in r²SCAN with a U was mostly too narrow, by up to 1.8 eV.", "r²SCAN+U can choose the wrong magnetic order, or give one to a crystal that really has none."], "caution": "Some of these results are doubtful; see the notes after them.", "structure": {"cell": {"a": 6.498, "b": 6.474, "c": 6.453, "alpha": 80.73, "beta": 83.99, "gamma": 68.14}, "sites": [["Ca", "2i", 0.2562, 0.2799, 0.4102], ["Ni", "2i", 0.2179, 0.9071, 0.8596], ["P", "2i", 0.2396, 0.7896, 0.3663], ["P", "2i", 0.3409, 0.3603, 0.8889], ["O", "2i", 0.1259, 0.9612, 0.1814], ["O", "2i", 0.1092, 0.6504, 0.473], ["O", "2i", 0.1884, 0.596, 0.9135], ["O", "2i", 0.25, 0.2212, 0.783], ["O", "2i", 0.3156, 0.8988, 0.5229], ["O", "2i", 0.4522, 0.2296, 0.0914], ["O", "2i", 0.459, 0.6075, 0.2756]], "relaxed_in": "r²SCAN+U (U = 2.4 eV on Ni)", "starting_structure": "a calculated one from the Materials Project"}, "values": {"sites": {"Ca": {"Vzz_1e21_V_per_m2": 4.62, "asymmetry": 0.87, "isotope": "43Ca", "quadrupole_coupling_size_MHz": 4.56, "highest_NQR_line_MHz": 0.897}, "Ni": {"Vzz_1e21_V_per_m2": 4.36, "asymmetry": 0.02, "isotope": "61Ni", "quadrupole_coupling_size_MHz": 17.1, "highest_NQR_line_MHz": 8.54}, "P1": {"Vzz_1e21_V_per_m2": 5.2, "asymmetry": 0.23}, "P2": {"Vzz_1e21_V_per_m2": 7.57, "asymmetry": 0.41}, "O1": {"Vzz_1e21_V_per_m2": 8.75, "asymmetry": 0.57, "Vzz_axis": "towards a neighbouring P", "isotope": "17O", "quadrupole_coupling_size_MHz": 5.41, "highest_NQR_line_MHz": 1.54}, "O2": {"Vzz_1e21_V_per_m2": 8.07, "asymmetry": 0.45, "Vzz_axis": "towards a neighbouring P", "isotope": "17O", "quadrupole_coupling_size_MHz": 4.99, "highest_NQR_line_MHz": 1.45}, "O3": {"Vzz_1e21_V_per_m2": 9.64, "asymmetry": 0.34, "Vzz_axis": "towards a neighbouring P", "isotope": "17O", "quadrupole_coupling_size_MHz": 5.97, "highest_NQR_line_MHz": 1.75}, "O4": {"Vzz_1e21_V_per_m2": 9.56, "asymmetry": 0.35, "Vzz_axis": "towards a neighbouring P", "isotope": "17O", "quadrupole_coupling_size_MHz": 5.92, "highest_NQR_line_MHz": 1.74}, "O5": {"Vzz_1e21_V_per_m2": 8.45, "asymmetry": 0.23, "Vzz_axis": "towards a neighbouring P", "isotope": "17O", "quadrupole_coupling_size_MHz": 5.23, "highest_NQR_line_MHz": 1.55}, "O6": {"Vzz_1e21_V_per_m2": 9.22, "asymmetry": 0.71, "Vzz_axis": "towards a neighbouring P", "isotope": "17O", "quadrupole_coupling_size_MHz": 5.71, "highest_NQR_line_MHz": 1.58}, "O7": {"Vzz_1e21_V_per_m2": 12.4, "asymmetry": 0.53, "Vzz_axis": "at 23° to its shortest bond (to P)", "isotope": "17O", "quadrupole_coupling_size_MHz": 7.67, "highest_NQR_line_MHz": 2.19}}}, "ground_state": {"method": "r²SCAN+U", "program": "our DFT code", "energy_above_hull_meV_per_atom": 6, "magnetic_order": "antiferromagnetic"}, "notes_on_the_results": {"notes": ["By Löwdin's projections, O3's p orbital along the axis of Vzz holds 1.57 electrons, and the two across it 1.79 each on average; O4's p orbital along the axis of Vzz holds 1.57 electrons, and the two across it 1.79 each on average; O7's p orbital along the axis of Vzz holds 1.49 electrons, and the two across it 1.80 each on average. These counts move charge from anions to cations, so they compare only between sites with like neighbours, and to about 0.03 electron. In our tests such counts followed large changes of a gradient, but not always those of about 10%.", "Where the asymmetry is near 1, Vzz's sign and axis say little.", "The remaining notes are on the crystal's structure and ground state.", "The crystal's relaxation moved far from the starting structure."]}, "run_times": {"this_property": ["Our DFT code, r²SCAN+U single point with electric field gradients (44 atoms, 90 k-points, spin-polarised): 2.1 min on 16 vCPUs (AMD EPYC).", "Our DFT code, r²SCAN+U single point (44 atoms, 90 k-points, spin-polarised): 2.4 min on 16 vCPUs (AMD EPYC).", "Together these used 72 vCPU-minutes."]}}